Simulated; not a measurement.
{"formula": "Ir2MnGa", "space_group": "P4/mmm", "property": "Bader charges", "method": {"name": "r²SCAN, with Bader's analysis of the density", "program": "our DFT code", "known_error": "In our tests on over 100 crystals, our DFT code's and VASP's mean charges of an element differed by 0.01 e in the median, and by about 0.3 e at most, in perchlorates, where our DFT code's match a calculation with all the electrons."}, "notes": ["A Bader charge is not an oxidation state: in a salt it's usually smaller, and in an alloy it also counts how the atoms share the space.", "Our own script averages the atoms' charges, and gives any maximum of the density on a bond between two like atoms of a non-metal or metalloid to those atoms.", "Electrons between the atoms, as in an electride, count as an atom's unless the density has a maximum there.", "The values leave out spin–orbit coupling.", "The remaining notes are on the crystal's structure and ground state.", "A non-collinear magnetic order, of which none was calculated, may be lower.", "r²SCAN can give a metal moments that are too large, or that the real one lacks, and can choose the wrong order."], "caution": "The crystal's structure or ground state is in some doubt; see the notes after the results.", "structure": {"cell": {"a": 3.023, "c": 6.09}, "sites": [["Ir", "2g", 0, 0, 0.2573], ["Mn", "1c", 0.5, 0.5, 0], ["Ga", "1d", 0.5, 0.5, 0.5]], "relaxed_in": "r²SCAN", "starting_structure": "a calculated one from the Open Quantum Materials Database"}, "values": {"mean_charges_e": {"Ir": -0.92, "Mn": 0.98, "Ga": 0.86}, "mean_basin_volumes_Å3": {"Ir": 18.3, "Mn": 9.5, "Ga": 9.7}}, "ground_state": {"method": "r²SCAN", "program": "our DFT code", "energy_above_hull_meV_per_atom": 32, "magnetic_order": "antiferromagnetic"}, "notes_on_the_results": {"notes": ["The remaining notes are on the crystal's structure and ground state.", "The crystal lies 32 meV per atom above another structure of this formula, one from the Materials Project in space group Fm-3m.", "In its magnetic order, a distortion shifts atoms by up to 0.02 Å, which is averaged out in the structure that is given."]}, "run_times": {"this_property": ["Our DFT code, r²SCAN single point with Bader charges (16 atoms, 1,024 k-points, spin-polarised): 3.0 min on 16 vCPUs (Intel Xeon)."]}}